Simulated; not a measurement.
{"formula": "CaGa2As2", "space_group": "R-3m", "property": "point defect", "of": {"defect": "As vacancy"}, "method": {"name": "DD-RSH-CAM supercell at one k-point, with the atoms held where r²SCAN left them after a search in PBEsol, and corrected for its size", "program": "VASP 6.6.1, with our DFT code for the band gap and the permittivities, and pydefect 0.10.1 for the correction"}, "notes": ["Charges from +3 to −3 were calculated, in a supercell of 50 atoms whose images lie 10.3 Å apart. There, at one mean-value k-point, away from Γ, VASP relaxed 17 defect structures with PBEsol, and then, with r²SCAN, the best at each charge that the defect held. A relaxation stops, often at its first step in the second functional, once it is predicted to gain under 4 meV more in the first or 8 meV in the second, and that gain is counted. One that runs out of steps may have up to 50 meV left. The size correction (after Kumagai and Oba) uses a static permittivity of 16.5 to 19.5 by axis, from our DFT code's perturbation theory with r²SCAN. That functional gives this crystal a direct gap of only 0.23 eV, so the permittivity is a rough one, from a coarse k-mesh that avoids the points of high symmetry."], "caution": "Some of these results are doubtful; see the notes after them.", "values": {"host_band_gap_eV": 0.38}, "structure": {"cell": {"a": 3.987, "c": 24.966}, "sites": [["Ca", "3a", 0, 0, 0], ["Ga", "6c", 0, 0, 0.4513], ["As", "6c", 0, 0, 0.2564]], "relaxed_in": "r²SCAN", "starting_structure": "a calculated one from the Materials Project"}, "ground_state": {"method": "r²SCAN", "program": "our DFT code", "energy_above_hull_meV_per_atom": 0, "magnetic_order": "none"}, "notes_on_the_results": {"notes": ["Those differ slightly, which adds to the error of any difference between the runs, and can by itself fail a check.", "VASP then ran DD-RSH-CAM on three of the defect's structures and on the perfect cell, with the atoms held. Those are the states that were stable in r²SCAN or might become so, and the hybrid hasn't tested any other charge. The valence-band top is the perfect cell's highest level, moved by r²SCAN's step from its k-point to the true top, and the gap of 0.4 eV is DD-RSH-CAM's by our DFT code. DD-RSH-CAM's share of exact exchange falls from 100% at short range to 8% at long range, which is the inverse of the crystal's electronic permittivity, and is half way between at 0.4 Å.", "As the Fermi level rises through the gap, the defect's charge seems to go from 0 to −1, then −3. (0/−1) is shallow: no deeper state of its hole was found, and a hydrogen-like model with a calculated band mass of 0.13 free-electron masses binds it by under 0.01 eV. (−1/−3) isn't settled: at a charge of −2, its hole might trap itself in so polar a crystal, and no distortion that would trap it was calculated. Whatever that state's energy, the charges −1 and −3 cross 0.25 eV above the valence-band top and 0.13 eV below the conduction-band bottom. The charge of −1 may not be stable at all, since the state at a charge of −2 may lie lower. No positive state was found to be stable in the gap.", "Counting from the valence-band top, the study from r²SCAN's energies, in HSE06's gap of 0.4 eV, has (0/−1) shallow, under 0.01 eV from the valence-band top by a hydrogen-like model; (−1/−3) unsettled at 0.10 eV. Not all of that study's levels are settled.", "At a charge of −1, one Ga atom nearby moves 1.0 Å towards the site, and then has 3 Ga at 2.55 to 2.83 Å and 2 As at 2.89 to 2.92 Å. At a charge of −3, its 3 nearest Ga (at first 2.52 Å away) move about 0.65 Å inwards, and its 3 nearest Ca (at first 3.00 Å away) move about 0.05 Å inwards.", "With so narrow a gap in r²SCAN the bands are far from parabolic, so the band mass is rough, and so is a shallow level's depth. Only the nearest neighbours are listed, so longer bonds may be left out.", "Another form of this crystal is 2 meV per atom lower, so this one may be unstable to a distortion that this supercell can't hold.", "The remaining notes are on the crystal's structure and ground state.", "In r²SCAN, a gap as narrow as this crystal's is often half the real one, or less."], "on_the_method": {"known_error": "This sort of defect wasn't checked systematically, but donors' levels deeper than 0.1 eV were 0.4 eV from measured ones on average, and anion vacancies' 0.2 eV."}}, "run_times": {"this_property": ["Our DFT code, r²SCAN DFPT permittivity and Born charges with their ground state (5 atoms, 392 k-points, further k-points of its own for the field's response): 47 s on 16 vCPUs (AMD EPYC).", "Our DFT code, RPA@r²SCAN dielectric matrix at one q-point with its ground state (5 atoms, 4 k-points, 1,029 empty bands, 150 eV screening cutoff): 9 s on 16 vCPUs (AMD EPYC).", "Our DFT code, DD-RSH-CAM single point (5 atoms, 196 k-points): 32 s on 16 vCPUs (AMD EPYC).", "Our DFT code, DD-RSH-CAM's screened stand-in single point with band energies, 2 runs (5 atoms, 196 k-points, bands at 3 k-points): 56 to 62 s each on 16 vCPUs (AMD EPYC).", "Our DFT code, r²SCAN single point (5 atoms, 100 k-points): 5 s on 4 vCPUs (Intel Xeon 6975P-C).", "Our DFT code, HSE06 single point with band energies, 2 runs (5 atoms, 196 k-points, bands at 3 k-points): 32 to 47 s each on 16 vCPUs (AMD EPYC).", "Our DFT code, r²SCAN single point with band energies (5 atoms, 200 k-points, bands at 4 k-points): 8 s on 4 vCPUs (AMD EPYC 9R45).", "Our DFT code, r²SCAN DFPT permittivity and Born charges with their ground state (5 atoms, 100 k-points): 3.2 min on 4 vCPUs (Intel Xeon 6975P-C).", "Our DFT code, r²SCAN DFPT Γ-point phonons with their ground state (5 atoms, 100 k-points): 12 min on 4 vCPUs (AMD EPYC 7R32).", "pydefect, finite-size charge corrections, 20 runs: 2 to 3 s each on 4 vCPUs, summing to 51 s.", "Its runs, timed or not, include those on the perfect crystal, and the semilocal search for the defect's structures."]}}